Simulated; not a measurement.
{"formula": "Nb2RhSe6", "space_group": "C2/m", "property": "relaxed structure and formation energy", "method": {"name": "r²SCAN+rVV10", "program": "dft", "known_error": "On layered crystals in our tests, it missed measured formation enthalpies by 0.08 eV per atom and volumes by 1.9% on average. Its competing phases and elements may have used any of our builds. Put on one zero, their energies agreed within 0.13 meV per atom in nine of ten, but about one magnetic run in fifty ended in another state."}, "notes": ["A learned potential took the relaxation's first steps, and DFT finished it. No distortion of lower symmetry was looked for, except any that an order of spins or orbitals brings, so the crystal may be unstable against one.", "The hull is built from a list of measured and predicted phases of these elements, in the same method. Most of those were relaxed by a learned potential and then loosely by DFT, which in a few left the potential's cell as it was.", "In our tests the cohesive energies of 22 transition metals missed by 0.4 eV per atom on average, and a compound carries its elements' errors in proportion.", "The states at the Fermi level are averaged over about 0.1 eV.", "A label such as Se1 counts that element's sites, in the structure's order.", "The formation energy is relative to fcc Rh, bcc Nb and trigonal Se.", "Our list of phases has no other structure of this formula, so none was compared."], "structure": {"cell": {"a": 12.699, "b": 3.324, "c": 10.468, "beta": 117.01}, "sites": [["Rh", "2a", 0, 0, 0], ["Nb", "4i", 0.3228, 0, 0.7129], ["Se", "4i", 0.0035, 0, 0.2348], ["Se", "4i", 0.2145, 0, 0.1218], ["Se", "4i", 0.3393, 0, 0.4604]], "relaxed_in": "r²SCAN+rVV10", "before_relaxation": {"source": "a calculated one from the Alexandria database", "space_group": "C2/m", "cell": {"a": 13.708, "b": 3.334, "c": 10.921, "beta": 120.46}, "sites": [["Rh", "2a", 0, 0, 0], ["Nb", "4i", 0.3265, 0, 0.7138], ["Se", "4i", 0.0078, 0, 0.2302], ["Se", "4i", 0.2078, 0, 0.1264], ["Se", "4i", 0.3321, 0, 0.4643]]}}, "values": {"formation_energy_eV_per_atom": -0.791, "energy_above_hull_meV_per_atom": 75, "cohesive_energy_eV_per_atom": 4.74, "band_gap_eV": 0.0, "states_at_fermi_level_per_eV_per_atom": 0.3, "unenhanced_sommerfeld_coefficient_mJ_per_K2_per_mol_of_atoms": 0.71, "density_g_per_cm3": 6.43, "volume_Å3_per_atom": 21.87, "magnetic_order": "none", "dimensions_of_bonding": 2, "is_polar": false, "nearest_neighbours_Å": {"Rh–Se": 2.43, "Nb–Se": 2.59}, "neighbours": {"Rh": "4 Se (2 at 2.43 and 2 at 2.44 Å) and 4 Nb at 3.27 Å [RhSe₄ square]", "Nb": "7 Se at 2.59 to 2.74 Å, 2 Rh at 3.27 Å and 2 Nb at 3.32 Å", "Se1": "1 Rh at 2.44 Å and 2 Nb at 2.61 Å", "Se2": "1 Rh at 2.43 Å and 2 Nb at 2.59 Å", "Se3": "3 Nb (2 at 2.63 and 1 at 2.74 Å)"}, "shortest_distances_of_other_pairs_Å": {"Rh–Rh": 3.32}, "lowest_mixture_of_other_formulas": [{"formula": "NbRhSe4", "space_group": "Pmn2_1", "share_of_atoms": 0.667, "formation_energy_eV_per_atom": -0.794, "structure_is_by_analogy": true}, {"formula": "NbSe2", "space_group": "P6_3/mmc", "share_of_atoms": 0.333, "formation_energy_eV_per_atom": -1.009, "structure_is_from": "the Materials Project"}], "energy_above_that_mixture_meV_per_atom": 75}, "notes_on_the_results": {"notes": ["Through its 4 Se, Rh shares edges with 4 Nb. Through its 7 Se, Nb shares faces with 2 Nb, and edges with 2 Rh and 2 Nb.", "The strongest bonds, judged by their lengths, form layers, and the shortest contact between those is Se–Se at 3.49 Å.", "No lower state came from starting with parallel or opposed spins."]}, "run_times": {"relaxation_and_ground_state": ["The learned potential PET-MAD, first guess at the structure, which DFT may not use (9 atoms): 12 s on 4 vCPUs (AMD EPYC).", "r²SCAN+rVV10 single point (9 atoms, 54 k-points, spin-polarised): 15 s on 4 vCPUs (AMD EPYC).", "r²SCAN+rVV10 single point, 10 runs (light settings): from 6 s (9 atoms, 270 k-points) to 27 s (18 atoms, 120 k-points, spin-polarised) on 16 vCPUs (AMD EPYC), summing to 2.3 min.", "r²SCAN+rVV10 relaxation, 2 runs (9 atoms): 15 s (225 k-points, 7 steps) and 18 s (432 k-points, 4 steps) on 16 vCPUs (AMD EPYC).", "r²SCAN+rVV10 single point with band energies (9 atoms, 240 k-points, bands at 314 k-points): 22 s on 16 vCPUs (AMD EPYC).", "Together these used 54 vCPU-minutes."]}}